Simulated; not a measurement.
{"formula": "Y3Ga2Sn3", "space_group": "Cmcm", "property": "optical response and colour of a metal", "method": {"name": "r²SCAN", "program": "dft", "known_error": "In our tests on 21 metals, its reflectance near 633 nm missed the measured one by 4 percentage points in the median, but by 19 to 28 in copper, TiN and AuAl₂, and in an earlier test by 38 in VN."}, "notes": ["The spectrum is that of independent particles, without local fields or spin–orbit coupling. The free electrons' damping isn't calculated, but taken as 0.1 eV. The transitions between bands are smeared by 0.1 eV, and their lifetimes, which would smooth peaks and dips, are left out.", "A reflectance is a flat surface's at normal incidence, and the colour is that of its mirror reflection in daylight. They and ε are means over polarisations. The film is free-standing and has that mean ε, and the sunlight is AM1.5G. The sphere is far smaller than the wavelength, and a value for a range is a mean over photon energy.", "The lowest plasmon is taken as the first energy at which ε₁ rises through zero with an ε₂ under 2, or under 5 if that zero is sharp. The strongest peak of energy loss can lie far higher. Over 8 eV ε₁ often grazes zero, so the plasmon can be many eV wide, and another zero could have counted. Its energy hasn't been tested against measurement."], "values": {"unscreened_plasma_energy_of_free_electrons_eV": 3.28, "least_unscreened_plasma_energy_over_polarisations_eV": 3.14, "polarisation_of_plasmon_and_onset": "none, as they are those of the mean ε", "lowest_plasmon_eV": 13.91, "interband_onset_eV": null, "reflectance_percent": {"450 nm": 54, "550 nm": 56, "633 nm": 57, "650 nm": 58}, "permittivity_at_633_nm": {"ε1": 0.36, "ε2": 26}, "interband_ε2": {"0.5 eV": 42, "0.75 eV": 34, "1 eV": 34, "1.25 eV": 33, "1.5 eV": 32, "2 eV": 25, "3 eV": 19, "5 eV": 9.3}, "colour_CIELAB": {"L*": 80, "a*": 1, "b*": 2, "C*": 2}, "sunlight_absorbed_by_an_opaque_piece_percent": 42, "daylight_through_a_10_nm_film_percent": 19, "width_of_hyperbolic_range_eV": 0.0, "absorption_of_a_small_sphere_in_water_um2_per_um3": {"400 to 700 nm": 12, "700 to 1350 nm": 4.0}, "mean_interband_ε2_from_800_to_2500_nm": 35}, "structure": {"cell": {"a": 9.814, "b": 7.878, "c": 9.962}, "sites": [["Y", "4c", 0, 0.1395, 0.25], ["Y", "8e", 0.2999, 0, 0], ["Ga", "8f", 0, 0.1776, 0.541], ["Sn", "4c", 0, 0.5266, 0.25], ["Sn", "8g", 0.202, 0.7957, 0.25]], "relaxed_in": "r²SCAN", "starting_structure": "a guess, made by putting other elements into another crystal's structure, and relaxing or resizing it with learned potentials"}, "ground_state": {"method": "r²SCAN", "program": "dft", "energy_above_hull_meV_per_atom": 43, "magnetic_order": "none"}, "notes_on_the_results": {"notes": ["The free electrons' plasma energy is 3.28 eV (3.1 along a, 3.3 along b and 3.4 along c). The mean ε₁ first rises through zero at 0.58 eV, but with an ε₂ of 44 that is too damped to count as a plasmon. The lowest zero that is sharp, or has little loss, is the plasmon at 13.91 eV.", "The mean ε₂ of the transitions between bands is already over 1 at 0.3 eV, the lowest energy that is looked at, so no onset is given. A clear window, in which it stays under 1 just above the plasmon, is looked for only where the plasmon lies under 5 eV.", "At 633 nm, by axis, ε is −2.2 + 28i along a, 0.58 + 29i along b and 2.7 + 21i along c. Depending on the polarisation, it reflects 60% along a, 59% along b and 52% along c, a contrast of 8 points.", "The absorption of a small sphere of it in water has no strong, clear peak between 0.5 and 5 eV, but rises to 57 μm² per μm³ by 5 eV. The sphere's plasmon needs ε₁ near −3.5 and a small ε₂.", "From 1.87 eV to 3.02 eV, ε₁ is negative for one polarisation and positive for another, and that is the widest of several such stretches. But to count as hyperbolic it has to be larger in size than ε₂ in both, and no such range is 0.05 eV wide. Within that stretch it comes nearest at 2.61 eV, where ε is −1.1 + 20i along a, −3.1 + 21i along b and 2.8 + 19i along c."]}, "run_times": {"this_property": ["r²SCAN single point with independent-particle optics (16 atoms, 192 k-points, 48-point k-mesh for the optics, 239 bands, k·p interpolation between the k-points): 59 s on 16 vCPUs (AMD EPYC)."]}}